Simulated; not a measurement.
{"formula": "Ba2In6Sn3", "space_group": "P-62m", "property": "optical response and colour of a metal", "method": {"name": "r²SCAN", "program": "dft", "known_error": "In our tests on 21 metals, its reflectance near 633 nm missed the measured one by 4 percentage points in the median, but by 19 to 28 in copper, TiN and AuAl₂, and in an earlier test by 38 in VN."}, "notes": ["The spectrum is that of independent particles, without local fields or spin–orbit coupling. The free electrons' damping isn't calculated, but taken as 0.1 eV. The transitions between bands are smeared by 0.1 eV, and their lifetimes, which would smooth peaks and dips, are left out.", "A reflectance is a flat surface's at normal incidence, and the colour is that of its mirror reflection in daylight. They and ε are means over polarisations. The film is free-standing and has that mean ε, and the sunlight is AM1.5G. The sphere is far smaller than the wavelength, and a value for a range is a mean over photon energy. The dip is the lowest clear local minimum from 390 to 750 nm, and its place is only rough.", "The lowest plasmon is taken as the first energy at which ε₁ rises through zero with an ε₂ under 2, or under 5 if that zero is sharp. The strongest peak of energy loss can lie far higher. Over 8 eV ε₁ often grazes zero, so the plasmon can be many eV wide, and another zero could have counted. Its energy hasn't been tested against measurement.", "The remaining notes are on the crystal's structure and ground state.", "r²SCAN puts grey tin, the reference for Sn, about 0.1 eV per atom too far below white tin, the metal (against the real difference in Mehl et al., arXiv:2010.07168). So a metal's formation energy can be about 0.1 eV too high for each Sn atom, as our fit to measured intermetallics also finds, with a wide scatter. That changes its energy above the hull only where elemental Sn is a competing phase."], "values": {"unscreened_plasma_energy_of_free_electrons_eV": 3.51, "least_unscreened_plasma_energy_over_polarisations_eV": 3.42, "polarisation_of_plasmon_and_onset": "none, as they are those of the mean ε", "lowest_plasmon_eV": 10.7, "interband_onset_eV": null, "reflectance_percent": {"450 nm": 66, "550 nm": 63, "633 nm": 61, "650 nm": 62}, "permittivity_at_633_nm": {"ε1": -5.7, "ε2": 25}, "dip_in_reflectance": {"wavelength_nm": 630, "reflectance_percent": 61}, "interband_ε2": {"0.5 eV": 77, "0.75 eV": 57, "1 eV": 43, "1.25 eV": 38, "1.5 eV": 35, "2 eV": 25, "3 eV": 13, "5 eV": 3.1}, "plasmonic_quality_−ε1/ε2_at_633_nm": 0.23, "colour_CIELAB": {"L*": 84, "a*": 0, "b*": -2, "C*": 2}, "sunlight_absorbed_by_an_opaque_piece_percent": 34, "daylight_through_a_10_nm_film_percent": 17, "width_of_hyperbolic_range_eV": 0.0, "absorption_of_a_small_sphere_in_water_um2_per_um3": {"400 to 700 nm": 12, "700 to 1350 nm": 3.9}, "mean_interband_ε2_from_800_to_2500_nm": 47}, "structure": {"cell": {"a": 9.262, "c": 4.682}, "sites": [["Ba", "2c", "1/3", "2/3", 0], ["In", "3f", 0.1891, 0, 0], ["In", "3g", 0.7119, 0, 0.5], ["Sn", "3g", 0.3899, 0, 0.5]], "relaxed_in": "r²SCAN", "starting_structure": "a calculated one from the Alexandria database"}, "ground_state": {"method": "r²SCAN", "program": "dft", "energy_above_hull_meV_per_atom": 114, "magnetic_order": "none"}, "notes_on_the_results": {"notes": ["The free electrons' plasma energy is 3.51 eV (3.6 across c and 3.4 along c). With the transitions between bands, the lowest plasmon lies at 10.70 eV, where the mean ε₁ rises through zero and ε₂, with the free electrons' part, is 0.27.", "The mean ε₂ of the transitions between bands is already over 1 at 0.3 eV, the lowest energy that is looked at, so no onset is given. A clear window, in which it stays under 1 just above the plasmon, is looked for only where the plasmon lies under 5 eV.", "At 633 nm, depending on the polarisation, it reflects 64% across c and 55% along c, a contrast of 9 points.", "The absorption of a small sphere of it in water has no strong, clear peak between 0.5 and 5 eV, but rises to 139 μm² per μm³ by 5 eV. The sphere's plasmon needs ε₁ near −3.5 and a small ε₂.", "From 0.55 eV to 1.47 eV, ε₁ is negative for one polarisation and positive for another. But to count as hyperbolic it has to be larger in size than ε₂ in both, and no such range is 0.05 eV wide. Within that stretch it comes nearest at 1.20 eV, where ε is −11 + 43i across c and 7.6 + 36i along c."]}, "run_times": {"this_property": ["r²SCAN single point with independent-particle optics (11 atoms, 225 k-points, 175 bands, k·p interpolation between the k-points): 3.6 min on 4 vCPUs (Intel Xeon)."]}}